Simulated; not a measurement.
{"formula": "Zr2RhIn", "space_group": "P4/mmm", "property": "relaxed structure and formation energy", "method": {"name": "r²SCAN", "program": "dft", "known_error": "On alloys and other crystals with few anions or none in our tests, it missed measured formation enthalpies by 0.05 eV per atom and volumes by 1.5% on average. Its competing phases and elements may have used any of our builds. Put on one zero, their energies agreed within 0.13 meV per atom in nine of ten, but about one magnetic run in fifty ended in another state."}, "notes": ["A learned potential took the relaxation's first steps, and DFT finished it. No distortion of lower symmetry was looked for, except any that an order of spins or orbitals brings, so the crystal may be unstable against one.", "The hull is built from a list of measured and predicted phases of these elements, in the same method. Most of those were relaxed by a learned potential and then loosely by DFT, which in a few left the potential's cell as it was.", "In our tests the cohesive energies of 22 transition metals missed by 0.4 eV per atom on average, and a compound carries its elements' errors in proportion.", "The states at the Fermi level are averaged over about 0.1 eV.", "The formation energy is relative to ω-Zr (lower in r²SCAN than its usual form), fcc Rh and tetragonal In.", "Our list of phases has no other structure of this formula, so none was compared."], "caution": "Some of these results are doubtful; see the notes after them.", "values": {"formation_energy_eV_per_atom": -0.574, "energy_above_hull_meV_per_atom": 96, "cohesive_energy_eV_per_atom": 5.38, "band_gap_eV": 0.0, "states_at_fermi_level_per_eV_per_atom": 0.73, "unenhanced_sommerfeld_coefficient_mJ_per_K2_per_mol_of_atoms": 1.73, "density_g_per_cm3": 8.38, "volume_Å3_per_atom": 19.82, "magnetic_order": "antiferromagnetic", "kind_of_order_is_decided_in_this_method": true, "net_moment_μB_per_formula_unit": 0.0, "dimensions_of_bonding": 3, "is_polar": false, "nearest_neighbours_Å": {"Zr–Rh": 2.84, "In–In": 3.09}, "neighbours": {"Zr": "4 Rh at 2.84 Å, 5 Zr (4 at 3.09 and 1 at 3.62 Å) and 4 In at 3.20 Å", "Rh": "8 Zr at 2.84 Å and 4 Rh at 3.09 Å [cuboctahedron]", "In": "4 In at 3.09 Å and 8 Zr at 3.20 Å [cuboctahedron]"}, "lowest_mixture_of_other_formulas": [{"formula": "Zr5Rh2In4", "space_group": "Pbam", "share_of_atoms": 0.611, "formation_energy_eV_per_atom": -0.647, "structure_is_from": "the Materials Project"}, {"formula": "ZrRh", "space_group": "Pnma", "share_of_atoms": 0.278, "formation_energy_eV_per_atom": -0.871, "structure_is_from": "the Materials Project"}, {"formula": "Zr3In", "space_group": "Pm-3m", "share_of_atoms": 0.111, "formation_energy_eV_per_atom": -0.298, "structure_is_from": "the Materials Project"}], "energy_above_that_mixture_meV_per_atom": 96}, "structure": {"cell": {"a": 3.089, "c": 8.309}, "sites": [["Zr", "2g", 0, 0, 0.2179], ["Rh", "1c", 0.5, 0.5, 0], ["In", "1d", 0.5, 0.5, 0.5]], "relaxed_in": "r²SCAN", "before_relaxation": {"source": "a calculated one from the Alexandria database", "space_group": "P4/mmm", "cell": {"a": 3.124, "c": 8.208}, "sites": [["Zr", "2g", 0, 0, 0.2204], ["Rh", "1c", 0.5, 0.5, 0], ["In", "1d", 0.5, 0.5, 0.5]]}}, "notes_on_the_results": {"notes": ["DFT often gives a metal weak moments that the real one lacks, so this one's may not be real."]}, "run_times": {"relaxation_and_ground_state": ["The learned potential PET-MAD, first guess at the structure, which DFT may not use (4 atoms): 16 s on 4 vCPUs (AMD EPYC).", "r²SCAN single point, 16 runs: from 3 s (4 atoms, 384 k-points, light settings) to 87 s (8 atoms, 192 k-points, spin-polarised, light settings) on 4 vCPUs, summing to 4.8 min.", "r²SCAN single point (8 atoms, 1,350 k-points, spin-polarised): 36 s on 16 vCPUs (Intel Xeon).", "r²SCAN relaxation (4 atoms, 432 k-points, spin-polarised, 5 steps): 10 s on 4 vCPUs (AMD EPYC).", "r²SCAN relaxation, 2 runs (spin-polarised): 30 s (4 atoms, 2,700 k-points, 6 steps) and 69 s (8 atoms, 1,350 k-points, 5 steps) on 16 vCPUs (Intel Xeon).", "r²SCAN single point with band energies (8 atoms, 1,350 k-points, bands at 162 k-points, spin-polarised): 20 s on 16 vCPUs (Intel Xeon).", "Together these used 62 vCPU-minutes."]}}